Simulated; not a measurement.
{"material": "amorphous Sc₂O₃ on InGaSb₂", "family": "amorphous insulators on silicon, germanium and other cubic channels", "design": {"channel": "InGaSb2", "host": "Sc", "guest": null, "share": 0.1, "nitrogen": 0}, "what": "one periodic stack of amorphous Sc₂O₃ and InGaSb₂(001), with two interfaces", "formula": "Ga24In24Sc70O117Sb40", "method": "A stack is periodic, with two abrupt interfaces on InGaSb₂(001), and has no native oxide, interlayer, hydrogen or fixed charge. Both of the channel's faces end in Ga and In. The insulator has just enough extra anions to take the electrons of the faces' cut bonds. The channel is an unstrained, ordered cell of eight atoms, and not a random alloy. The insulator was melted and quenched between the faces by the learned potential PET-MAD, with every mass set to 25 u, under restraints that keep the channel whole, its back bonds free of anions, the anions apart and the film unpolarised. Then r²SCAN relaxed it for up to about eight steps at one k-point, with the channel's inner planes held, and lined up the two sides by the potentials at their atoms. The insulator's edges are medians over 6 cells of the glass alone, which PET-MAD quenched and r²SCAN relaxed. They are from PBE0 with 1/ε∞ of exact exchange, in one snapshot of PET-MAD's zero-point and 300 K vibrations. The channel's edges are HSE06's at r²SCAN's lattice, with the valence edge raised as spin–orbit coupling raises r²SCAN's. The code is our DFT code, but for the channel's lattice and spin–orbit shift and the glass's ε∞, which are VASP's.", "check_against_measurements": {"summary": "This method failed its check, against internal photoemission from one group on 12 channels and photoemission from seven groups on silicon. Between channels, a change in the insulator's conduction edge over the channel's valence edge was 0.68 eV off (root mean square), where 0.5 was allowed and predicting no change gives 0.70. A change of insulator was 0.69 eV off for electrons, against 0.64, and 0.87 for holes, against 0.92. Without silica, both were about twice as far off as predicting no change. Against internal photoemission, the conduction edges of insulators other than silica lay 0.5 eV too low on silicon, on average, and 0.5 eV too high on germanium. Barriers for holes were 0.7 eV too high on average, and Al₂O₃'s and HfO₂'s on silicon 0.9 to 2.3 eV too high. Nine of the alloy channels weren't compared, SiGe among them. The channel's gap, which the barrier for electrons subtracts, is unchecked, as are the density, the permittivity and the bonds.", "properties": {}}, "caveats": ["The potential feels no long-range field, and it sets where the ions near the interface end up, and so the interface's dipole. Melting eight pairs again in r²SCAN moved their mean barriers by up to 0.7 eV, and the standard errors leave that out.", "A stack has a gap if r²SCAN gives it over 0.3 eV at its one k-point. The others are averaged in, and the mean is unsound if they are the majority.", "By our own rule, a cell is partly crystallised if its cations' strongest Bragg peak is over half a perfect crystal's. Glassy ones have 0.15 to 0.4 of it, and some lie between.", "The hybrid's gaps of these glasses can miss those of real films by about 2 eV either way. Silica's is 9.9 eV against a measured 8.9 (Afanas'ev and Stesmans, 2000)."], "caution": "Some of these results are doubtful; see the notes after them.", "this_stack": {"electron_barrier_ev": 2.848, "hole_barrier_ev": 2.809, "r2scan_gap_at_one_k_point_ev": 0.635}, "mean_of_all_stacks": {"electron_barrier_ev": 2.863, "hole_barrier_ev": 2.794, "percent_with_a_gap": 90.0}, "partly_crystallised": false, "strongest_bragg_peak_of_the_cations": 0.237, "mean_atom_of_the_channel_faces": {"bonds_to_insulator_anions": 1.938, "bonds_to_insulator_cations": 0.125, "bonds_along_the_face": 0.0, "share_with_under_four_bonds": 0.312}, "largest_force_left_ev_angstrom": 0.095, "quench_ps": 14.4, "structure_from_learned_potential": {"lattice_angstrom": [[12.697, 0.0, 0.0], [0.0, 12.697, 0.0], [0.0, 0.0, 33.771]], "sites_fractional": [["Ga", 0.9605, 0.0083, 0.4765], ["In", 0.2363, 0.3122, 0.4869], ["Ga", 0.975, 0.4877, 0.4598], ["In", 0.2318, 0.7466, 0.466], ["Ga", 0.469, 0.0044, 0.4609], ["In", 0.7559, 0.2956, 0.4831], ["Ga", 0.4707, 0.481, 0.4735], ["In", 0.7073, 0.8557, 0.4997], ["Sb", 0.1155, 0.3746, 0.4206], ["Sb", 0.3559, 0.1512, 0.4281], ["Sb", 0.0927, 0.8812, 0.4268], ["Sb", 0.3812, 0.6259, 0.4245], ["Sb", 0.608, 0.3736, 0.4266], ["Sb", 0.867, 0.1433, 0.4279], ["Sb", 0.6113, 0.8813, 0.4254], ["Sb", 0.861, 0.6439, 0.4297], ["Ga", 0.9972, 0.2436, 0.3768], ["In", 0.2434, 0.9998, 0.3796], ["Ga", 0.9894, 0.7403, 0.3785], ["In", 0.2513, 0.5013, 0.3755], ["Ga", 0.4944, 0.2468, 0.3781], ["In", 0.7543, 0.0046, 0.3777], ["Ga", 0.4979, 0.7446, 0.3762], ["In", 0.7509, 0.5048, 0.3796], ["Sb", 0.1164, 0.125, 0.329], ["Sb", 0.3836, 0.375, 0.329], ["Sb", 0.1164, 0.625, 0.329], ["Sb", 0.3836, 0.875, 0.329], ["Sb", 0.6164, 0.125, 0.329], ["Sb", 0.8836, 0.375, 0.329], ["Sb", 0.6164, 0.625, 0.329], ["Sb", 0.8836, 0.875, 0.329], ["Ga", 0.0, 0.0, 0.282], ["In", 0.25, 0.25, 0.282], ["Ga", 0.0, 0.5, 0.282], ["In", 0.25, 0.75, 0.282], ["Ga", 0.5, 0.0, 0.282], ["In", 0.75, 0.25, 0.282], ["Ga", 0.5, 0.5, 0.282], ["In", 0.75, 0.75, 0.282], ["Sb", 0.1164, 0.375, 0.235], ["Sb", 0.3836, 0.125, 0.235], ["Sb", 0.1164, 0.875, 0.235], ["Sb", 0.3836, 0.625, 0.235], ["Sb", 0.6164, 0.375, 0.235], ["Sb", 0.8836, 0.125, 0.235], ["Sb", 0.6164, 0.875, 0.235], ["Sb", 0.8836, 0.625, 0.235], ["Ga", 0.0, 0.25, 0.188], ["In", 0.25, 0.0, 0.188], ["Ga", 0.0, 0.75, 0.188], ["In", 0.25, 0.5, 0.188], ["Ga", 0.5, 0.25, 0.188], ["In", 0.75, 0.0, 0.188], ["Ga", 0.5, 0.75, 0.188], ["In", 0.75, 0.5, 0.188], ["Sb", 0.1164, 0.125, 0.141], ["Sb", 0.3836, 0.375, 0.141], ["Sb", 0.1164, 0.625, 0.141], ["Sb", 0.3836, 0.875, 0.141], ["Sb", 0.6164, 0.125, 0.141], ["Sb", 0.8836, 0.375, 0.141], ["Sb", 0.6164, 0.625, 0.141], ["Sb", 0.8836, 0.875, 0.141], ["Ga", 0.0008, 0.9981, 0.0927], ["In", 0.2571, 0.2441, 0.0922], ["Ga", 0.0068, 0.4908, 0.0952], ["In", 0.2455, 0.7568, 0.0902], ["Ga", 0.4867, 0.01, 0.0946], ["In", 0.7523, 0.2509, 0.0923], ["Ga", 0.4905, 0.5059, 0.0922], ["In", 0.7492, 0.7521, 0.0956], ["Sb", 0.1226, 0.3698, 0.0441], ["Sb", 0.3922, 0.1325, 0.0397], ["Sb", 0.0916, 0.8621, 0.0416], ["Sb", 0.3949, 0.6428, 0.0409], ["Sb", 0.607, 0.3674, 0.0439], ["Sb", 0.8964, 0.1342, 0.044], ["Sb", 0.6121, 0.8834, 0.0541], ["Sb", 0.8737, 0.607, 0.0542], ["Ga", 0.0347, 0.2301, 0.9921], ["In", 0.2119, 0.0281, 0.0131], ["Ga", 0.9793, 0.6898, 0.9969], ["In", 0.241, 0.522, 0.0031], ["Ga", 0.5771, 0.2344, 0.9831], ["In", 0.7399, 0.0123, 0.0096], ["Ga", 0.5426, 0.7618, 0.996], ["In", 0.7153, 0.5265, 0.0045], ["O", 0.9806, 0.3244, 0.7431], ["Sc", 0.7778, 0.0235, 0.6808], ["Sc", 0.9346, 0.1948, 0.7094], ["Sc", 0.2622, 0.5556, 0.6313], ["O", 0.1345, 0.4647, 0.6477], ["O", 0.6786, 0.4273, 0.8719], ["O", 0.8991, 0.3763, 0.4862], ["Sc", 0.3463, 0.5422, 0.8876], ["O", 0.5809, 0.2329, 0.8368], ["O", 0.4892, 0.837, 0.7724], ["O", 0.6849, 0.399, 0.5291], ["O", 0.4344, 0.9647, 0.7131], ["O", 0.6521, 0.569, 0.5979], ["Sc", 0.0353, 0.3836, 0.8983], ["Sc", 0.6641, 0.7499, 0.7051], ["O", 0.3685, 0.4036, 0.5028], ["O", 0.444, 0.5699, 0.7522], ["O", 0.5248, 0.8209, 0.604], ["O", 0.6977, 0.903, 0.7233], ["Sc", 0.22, 0.2813, 0.8359], ["O", 0.1063, 0.1312, 0.6102], ["Sc", 0.8204, 0.9729, 0.9077], ["O", 0.0904, 0.9224, 0.6046], ["Sc", 0.5252, 0.6894, 0.7915], ["O", 0.0948, 0.7714, 0.9166], ["Sc", 0.7359, 0.7625, 0.9437], ["O", 0.4582, 0.4321, 0.8745], ["O", 0.3049, 0.9216, 0.8129], ["O", 0.1547, 0.6574, 0.6039], ["Sc", 0.5457, 0.6692, 0.6265], ["Sc", 0.1614, 0.7944, 0.6338], ["O", 0.2395, 0.6836, 0.5188], ["O", 0.5676, 0.5161, 0.8121], ["O", 0.2556, 0.297, 0.6161], ["O", 0.1621, 0.0284, 0.8748], ["O", 0.0037, 0.9622, 0.7849], ["Sc", 0.4001, 0.485, 0.8052], ["O", 0.7367, 0.1876, 0.5313], ["O", 0.875, 0.6458, 0.6148], ["O", 0.6923, 0.9981, 0.7981], ["O", 0.704, 0.0733, 0.8951], ["Sc", 0.5827, 0.5066, 0.7336], ["Sc", 0.0502, 0.9469, 0.722], ["Sc", 0.4879, 0.4319, 0.6496], ["Sc", 0.4057, 0.4845, 0.5573], ["Sc", 0.8979, 0.4649, 0.829], ["Sc", 0.4465, 0.1966, 0.7885], ["Sc", 0.9859, 0.0375, 0.6346], ["O", 0.999, 0.2688, 0.9421], ["Sc", 0.3965, 0.9913, 0.8579], ["Sc", 0.0294, 0.6728, 0.8658], ["O", 0.876, 0.1376, 0.6556], ["O", 0.7126, 0.739, 0.5437], ["Sc", 0.4411, 0.881, 0.652], ["O", 0.052, 0.427, 0.837], ["O", 0.4367, 0.3521, 0.7787], ["O", 0.3608, 0.2194, 0.8444], ["Sc", 0.8309, 0.3771, 0.7525], ["O", 0.8776, 0.6072, 0.8579], ["O", 0.2511, 0.4897, 0.572], ["Sc", 0.2363, 0.0207, 0.614], ["O", 0.8296, 0.557, 0.5388], ["O", 0.5922, 0.2887, 0.9336], ["O", 0.3533, 0.1886, 0.7377], ["O", 0.2004, 0.6348, 0.8695], ["O", 0.1297, 0.8393, 0.8351], ["Sc", 0.6472, 0.3719, 0.8151], ["O", 0.3001, 0.8805, 0.6277], ["Sc", 0.0128, 0.5681, 0.6347], ["Sc", 0.5777, 0.0156, 0.9262], ["O", 0.8147, 0.6745, 0.696], ["O", 0.0512, 0.6468, 0.8074], ["O", 0.1998, 0.3023, 0.7091], ["O", 0.4263, 0.5669, 0.6127], ["O", 0.6033, 0.5473, 0.6729], ["Sc", 0.4795, 0.2677, 0.8815], ["O", 0.7074, 0.2654, 0.6148], ["O", 0.7463, 0.8439, 0.8907], ["Sc", 0.7392, 0.3478, 0.9135], ["O", 0.6353, 0.6563, 0.7494], ["Sc", 0.7579, 0.5688, 0.6445], ["Sc", 0.1328, 0.7148, 0.7124], ["Sc", 0.9308, 0.439, 0.5408], ["O", 0.5596, 0.1507, 0.7498], ["O", 0.1363, 0.2613, 0.8841], ["O", 0.8321, 0.7955, 0.7934], ["O", 0.8571, 0.8464, 0.5916], ["O", 0.5164, 0.373, 0.7038], ["Sc", 0.9868, 0.9091, 0.5569], ["Sc", 0.3431, 0.3751, 0.7276], ["Sc", 0.8667, 0.3009, 0.6332], ["O", 0.0406, 0.5655, 0.7158], ["O", 0.651, 0.1162, 0.6851], ["O", 0.2783, 0.7419, 0.7453], ["Sc", 0.2791, 0.7667, 0.8405], ["O", 0.276, 0.1079, 0.6638], ["O", 0.6583, 0.6751, 0.9885], ["O", 0.8048, 0.3461, 0.8106], ["Sc", 0.1999, 0.1487, 0.7389], ["O", 0.8573, 0.0602, 0.7321], ["O", 0.0306, 0.5035, 0.5807], ["Sc", 0.6329, 0.2872, 0.5645], ["Sc", 0.6846, 0.8544, 0.5946], ["O", 0.27, 0.441, 0.8433], ["O", 0.0096, 0.7536, 0.5431], ["O", 0.4447, 0.971, 0.5107], ["O", 0.7717, 0.4566, 0.9532], ["O", 0.7157, 0.0077, 0.6176], ["Sc", 0.1601, 0.5232, 0.8114], ["O", 0.5164, 0.5502, 0.5195], ["O", 0.3668, 0.8385, 0.8806], ["O", 0.9711, 0.0202, 0.909], ["Sc", 0.1579, 0.0005, 0.8106], ["Sc", 0.8103, 0.9426, 0.7677], ["Sc", 0.0637, 0.8981, 0.8865], ["Sc", 0.778, 0.7403, 0.8488], ["Sc", 0.6713, 0.5562, 0.5405], ["O", 0.883, 0.4025, 0.8891], ["O", 0.5454, 0.9405, 0.8728], ["Sc", 0.9951, 0.81, 0.8006], ["O", 0.1114, 0.6327, 0.9899], ["O", 0.8668, 0.4573, 0.6474], ["O", 0.4811, 0.0453, 0.81], ["O", 0.4854, 0.0232, 0.6355], ["Sc", 0.1625, 0.2257, 0.6559], ["O", 0.3376, 0.0831, 0.5776], ["O", 0.1462, 0.2809, 0.5376], ["O", 0.4689, 0.1076, 0.9021], ["O", 0.2709, 0.5296, 0.9414], ["O", 0.4722, 0.6342, 0.9033], ["Sc", 0.6187, 0.068, 0.8418], ["Sc", 0.6104, 0.1293, 0.6297], ["O", 0.0465, 0.0376, 0.5195], ["O", 0.4888, 0.7386, 0.6807], ["Sc", 0.5148, 0.7838, 0.8894], ["O", 0.7927, 0.2827, 0.7055], ["O", 0.2488, 0.6744, 0.6714], ["Sc", 0.7743, 0.0536, 0.5572], ["O", 0.667, 0.3839, 0.7552], ["O", 0.2503, 0.466, 0.766], ["Sc", 0.3715, 0.6485, 0.7081], ["Sc", 0.1199, 0.6234, 0.546], ["Sc", 0.4216, 0.1129, 0.6882], ["Sc", 0.8833, 0.7793, 0.6498], ["O", 0.1304, 0.124, 0.9735], ["O", 0.1997, 0.99, 0.7513], ["O", 0.9412, 0.8095, 0.8615], ["O", 0.1743, 0.1651, 0.7969], ["O", 0.0069, 0.7802, 0.7417], ["Sc", 0.1438, 0.3849, 0.5861], ["O", 0.0711, 0.1012, 0.6996], ["O", 0.0435, 0.521, 0.5064], ["O", 0.9188, 0.9266, 0.6724], ["Sc", 0.0367, 0.1692, 0.5574], ["O", 0.6964, 0.7545, 0.644], ["O", 0.8655, 0.5225, 0.7729], ["O", 0.0267, 0.7184, 0.6597], ["Sc", 0.0749, 0.4061, 0.7052], ["O", 0.6161, 0.0962, 0.9795], ["O", 0.1472, 0.8625, 0.6897], ["O", 0.7167, 0.6404, 0.9048], ["O", 0.5606, 0.8354, 0.9473], ["O", 0.0278, 0.5468, 0.9128], ["Sc", 0.1511, 0.6324, 0.9317], ["O", 0.3564, 0.4868, 0.6803], ["O", 0.6491, 0.9537, 0.5469], ["O", 0.8812, 0.6873, 0.9561], ["Sc", 0.6329, 0.2569, 0.7146], ["Sc", 0.0886, 0.1316, 0.913], ["O", 0.9521, 0.2994, 0.5788], ["O", 0.9227, 0.0583, 0.58], ["Sc", 0.3348, 0.8875, 0.754], ["Sc", 0.917, 0.6402, 0.7404], ["O", 0.4767, 0.2314, 0.651], ["O", 0.6073, 0.7136, 0.8433], ["O", 0.3814, 0.6439, 0.8267], ["Sc", 0.8674, 0.6999, 0.5592], ["O", 0.4788, 0.3659, 0.5871], ["O", 0.7785, 0.9214, 0.9608], ["Sc", 0.5636, 0.9786, 0.7572], ["Sc", 0.4785, 0.0072, 0.5647], ["O", 0.8538, 0.9461, 0.5117], ["Sc", 0.3938, 0.2251, 0.6003], ["Sc", 0.8537, 0.559, 0.9163], ["O", 0.5377, 0.1555, 0.5732], ["Sc", 0.5866, 0.5588, 0.8718], ["O", 0.0135, 0.2936, 0.6658]]}, "structure_after_r2scan": {"lattice_angstrom": [[12.697, 0.0, 0.0], [0.0, 12.697, 0.0], [0.0, 0.0, 33.771]], "sites_fractional": [["Ga", 0.9665, 0.0118, 0.4756], ["In", 0.2256, 0.3409, 0.4894], ["Ga", 0.9765, 0.49, 0.461], ["In", 0.231, 0.7483, 0.462], ["Ga", 0.4722, 0.01, 0.4601], ["In", 0.759, 0.2997, 0.4842], ["Ga", 0.4716, 0.4871, 0.4732], ["In", 0.716, 0.8582, 0.4986], ["Sb", 0.1145, 0.3803, 0.4191], ["Sb", 0.3571, 0.1551, 0.4279], ["Sb", 0.0919, 0.8833, 0.425], ["Sb", 0.3861, 0.6318, 0.4228], ["Sb", 0.6075, 0.3737, 0.4273], ["Sb", 0.8704, 0.1476, 0.4278], ["Sb", 0.6138, 0.8856, 0.4249], ["Sb", 0.8628, 0.6449, 0.4299], ["Ga", 0.9985, 0.2446, 0.3764], ["In", 0.2471, 0.0027, 0.3801], ["Ga", 0.9893, 0.7409, 0.3778], ["In", 0.255, 0.5049, 0.3754], ["Ga", 0.4954, 0.247, 0.378], ["In", 0.757, 0.0081, 0.3781], ["Ga", 0.503, 0.7495, 0.3756], ["In", 0.7496, 0.504, 0.3806], ["Sb", 0.1164, 0.125, 0.329], ["Sb", 0.3836, 0.375, 0.329], ["Sb", 0.1164, 0.625, 0.329], ["Sb", 0.3836, 0.875, 0.329], ["Sb", 0.6164, 0.125, 0.329], ["Sb", 0.8836, 0.375, 0.329], ["Sb", 0.6164, 0.625, 0.329], ["Sb", 0.8836, 0.875, 0.329], ["Ga", 0.0, 0.0, 0.282], ["In", 0.25, 0.25, 0.282], ["Ga", 0.0, 0.5, 0.282], ["In", 0.25, 0.75, 0.282], ["Ga", 0.5, 0.0, 0.282], ["In", 0.75, 0.25, 0.282], ["Ga", 0.5, 0.5, 0.282], ["In", 0.75, 0.75, 0.282], ["Sb", 0.1164, 0.375, 0.235], ["Sb", 0.3836, 0.125, 0.235], ["Sb", 0.1164, 0.875, 0.235], ["Sb", 0.3836, 0.625, 0.235], ["Sb", 0.6164, 0.375, 0.235], ["Sb", 0.8836, 0.125, 0.235], ["Sb", 0.6164, 0.875, 0.235], ["Sb", 0.8836, 0.625, 0.235], ["Ga", 0.0, 0.25, 0.188], ["In", 0.25, 0.0, 0.188], ["Ga", 0.0, 0.75, 0.188], ["In", 0.25, 0.5, 0.188], ["Ga", 0.5, 0.25, 0.188], ["In", 0.75, 0.0, 0.188], ["Ga", 0.5, 0.75, 0.188], ["In", 0.75, 0.5, 0.188], ["Sb", 0.1164, 0.125, 0.141], ["Sb", 0.3836, 0.375, 0.141], ["Sb", 0.1164, 0.625, 0.141], ["Sb", 0.3836, 0.875, 0.141], ["Sb", 0.6164, 0.125, 0.141], ["Sb", 0.8836, 0.375, 0.141], ["Sb", 0.6164, 0.625, 0.141], ["Sb", 0.8836, 0.875, 0.141], ["Ga", 0.0013, 0.9979, 0.0921], ["In", 0.2574, 0.2444, 0.0914], ["Ga", 0.007, 0.4908, 0.0947], ["In", 0.2472, 0.7551, 0.0901], ["Ga", 0.4906, 0.0074, 0.0939], ["In", 0.7525, 0.2506, 0.0913], ["Ga", 0.4924, 0.5041, 0.0921], ["In", 0.7502, 0.7504, 0.0954], ["Sb", 0.1229, 0.3703, 0.0426], ["Sb", 0.397, 0.1317, 0.0388], ["Sb", 0.0939, 0.8614, 0.0403], ["Sb", 0.3989, 0.6421, 0.0404], ["Sb", 0.6054, 0.3616, 0.0413], ["Sb", 0.8992, 0.1342, 0.0424], ["Sb", 0.6178, 0.8836, 0.0518], ["Sb", 0.8773, 0.6087, 0.0527], ["Ga", 0.0368, 0.2317, 0.9903], ["In", 0.2144, 0.0306, 0.0126], ["Ga", 0.986, 0.6929, 0.9955], ["In", 0.2461, 0.52, 0.0025], ["Ga", 0.5846, 0.2263, 0.9797], ["In", 0.7499, 0.008, 0.0057], ["Ga", 0.5474, 0.7577, 0.9949], ["In", 0.7201, 0.5214, 0.0043], ["O", 0.992, 0.3246, 0.7425], ["Sc", 0.7955, 0.0187, 0.6792], ["Sc", 0.9496, 0.1964, 0.7075], ["Sc", 0.2718, 0.5688, 0.6294], ["O", 0.1474, 0.4738, 0.6483], ["O", 0.6844, 0.4182, 0.87], ["O", 0.9025, 0.3789, 0.4867], ["Sc", 0.3501, 0.5445, 0.886], ["O", 0.5878, 0.2303, 0.8309], ["O", 0.4936, 0.8365, 0.7723], ["O", 0.6851, 0.399, 0.529], ["O", 0.4466, 0.955, 0.7102], ["O", 0.6575, 0.5715, 0.5965], ["Sc", 0.0429, 0.3855, 0.896], ["Sc", 0.6684, 0.7495, 0.7032], ["O", 0.3699, 0.4097, 0.5019], ["O", 0.435, 0.5547, 0.7519], ["O", 0.5343, 0.8247, 0.6015], ["O", 0.7085, 0.8998, 0.7223], ["Sc", 0.2359, 0.2797, 0.8353], ["O", 0.1183, 0.1365, 0.6089], ["Sc", 0.8396, 0.9518, 0.9006], ["O", 0.1022, 0.9265, 0.6013], ["Sc", 0.524, 0.6893, 0.7904], ["O", 0.0979, 0.7694, 0.9177], ["Sc", 0.7369, 0.7556, 0.9427], ["O", 0.4629, 0.432, 0.8694], ["O", 0.3083, 0.9234, 0.8126], ["O", 0.1922, 0.6784, 0.5975], ["Sc", 0.5516, 0.6747, 0.6234], ["Sc", 0.1735, 0.8016, 0.6319], ["O", 0.2443, 0.6724, 0.5117], ["O", 0.5777, 0.5029, 0.8072], ["O", 0.2699, 0.3025, 0.6168], ["O", 0.1696, 0.0296, 0.8754], ["O", 0.0055, 0.9621, 0.7877], ["Sc", 0.4162, 0.4749, 0.8087], ["O", 0.7439, 0.1889, 0.5312], ["O", 0.8803, 0.6438, 0.6148], ["O", 0.6997, 0.0042, 0.7942], ["O", 0.7275, 0.0574, 0.8883], ["Sc", 0.5853, 0.502, 0.7349], ["Sc", 0.0494, 0.9511, 0.7223], ["Sc", 0.4944, 0.4401, 0.6502], ["Sc", 0.4148, 0.48, 0.5582], ["Sc", 0.9031, 0.468, 0.8277], ["Sc", 0.4474, 0.1896, 0.7857], ["Sc", 0.0018, 0.0383, 0.6331], ["O", 0.0025, 0.2704, 0.9399], ["Sc", 0.4107, 0.9871, 0.8557], ["Sc", 0.0372, 0.6791, 0.8665], ["O", 0.8913, 0.1371, 0.6545], ["O", 0.7238, 0.7382, 0.5411], ["Sc", 0.4507, 0.8838, 0.651], ["O", 0.0542, 0.4313, 0.8354], ["O", 0.3939, 0.3414, 0.7784], ["O", 0.372, 0.2107, 0.8461], ["Sc", 0.8411, 0.3763, 0.7492], ["O", 0.8869, 0.6121, 0.8575], ["O", 0.2589, 0.492, 0.5714], ["Sc", 0.248, 0.0267, 0.6101], ["O", 0.8384, 0.5529, 0.5387], ["O", 0.6032, 0.2858, 0.931], ["O", 0.3528, 0.1356, 0.7422], ["O", 0.2094, 0.6386, 0.8702], ["O", 0.1331, 0.8352, 0.8371], ["Sc", 0.6651, 0.3632, 0.8127], ["O", 0.3101, 0.8897, 0.6271], ["Sc", 0.0071, 0.5571, 0.6402], ["Sc", 0.6091, 0.9973, 0.9223], ["O", 0.8188, 0.6778, 0.6952], ["O", 0.056, 0.65, 0.8075], ["O", 0.222, 0.2981, 0.7095], ["O", 0.4355, 0.5689, 0.6103], ["O", 0.6112, 0.5412, 0.6727], ["Sc", 0.496, 0.2604, 0.879], ["O", 0.719, 0.2636, 0.6156], ["O", 0.7363, 0.8336, 0.8892], ["Sc", 0.751, 0.3471, 0.9132], ["O", 0.6278, 0.6558, 0.7468], ["Sc", 0.7598, 0.5705, 0.6437], ["Sc", 0.1354, 0.7208, 0.7099], ["Sc", 0.9437, 0.4377, 0.5424], ["O", 0.5519, 0.1534, 0.742], ["O", 0.1451, 0.2654, 0.8825], ["O", 0.8372, 0.7933, 0.7938], ["O", 0.8678, 0.8432, 0.5898], ["O", 0.5072, 0.3797, 0.706], ["Sc", 0.9954, 0.9089, 0.5556], ["Sc", 0.3406, 0.4047, 0.7262], ["Sc", 0.8732, 0.2998, 0.635], ["O", 0.029, 0.5662, 0.7097], ["O", 0.6742, 0.1124, 0.6857], ["O", 0.2845, 0.7499, 0.7454], ["Sc", 0.2852, 0.7659, 0.8386], ["O", 0.3048, 0.1214, 0.6554], ["O", 0.6603, 0.6686, 0.9868], ["O", 0.8193, 0.3429, 0.8076], ["Sc", 0.2017, 0.149, 0.7413], ["O", 0.885, 0.0479, 0.7297], ["O", 0.0402, 0.5105, 0.5827], ["Sc", 0.6382, 0.2886, 0.5668], ["Sc", 0.6966, 0.854, 0.5935], ["O", 0.2729, 0.4444, 0.8382], ["O", 0.0183, 0.7525, 0.5414], ["O", 0.4576, 0.9732, 0.5097], ["O", 0.7797, 0.4559, 0.9525], ["O", 0.7299, 0.0034, 0.6171], ["Sc", 0.159, 0.5242, 0.8075], ["O", 0.5225, 0.5494, 0.5192], ["O", 0.3771, 0.8343, 0.878], ["O", 0.981, 0.0199, 0.91], ["Sc", 0.1603, 0.0012, 0.812], ["Sc", 0.8191, 0.9412, 0.7671], ["Sc", 0.0751, 0.901, 0.8889], ["Sc", 0.7785, 0.7341, 0.8478], ["Sc", 0.6795, 0.5568, 0.5393], ["O", 0.8887, 0.4059, 0.8873], ["O", 0.5569, 0.93, 0.8687], ["Sc", 0.9987, 0.8117, 0.8014], ["O", 0.1161, 0.6295, 0.9893], ["O", 0.8697, 0.4584, 0.6477], ["O", 0.491, 0.0413, 0.8067], ["O", 0.4992, 0.0242, 0.6345], ["Sc", 0.1769, 0.2277, 0.6565], ["O", 0.3529, 0.0869, 0.5754], ["O", 0.1443, 0.2929, 0.539], ["O", 0.505, 0.102, 0.8947], ["O", 0.277, 0.5264, 0.9403], ["O", 0.4804, 0.6276, 0.9015], ["Sc", 0.6268, 0.0671, 0.8404], ["Sc", 0.6263, 0.1254, 0.6307], ["O", 0.0525, 0.0437, 0.5176], ["O", 0.4973, 0.738, 0.6782], ["Sc", 0.5246, 0.7781, 0.8874], ["O", 0.8065, 0.2828, 0.7019], ["O", 0.2567, 0.6852, 0.6712], ["Sc", 0.7842, 0.0561, 0.5569], ["O", 0.6737, 0.3743, 0.7517], ["O", 0.2065, 0.4775, 0.7531], ["Sc", 0.3776, 0.6565, 0.7078], ["Sc", 0.1323, 0.6248, 0.546], ["Sc", 0.437, 0.109, 0.6914], ["Sc", 0.8949, 0.7775, 0.6483], ["O", 0.1357, 0.1284, 0.9725], ["O", 0.1931, 0.9871, 0.7525], ["O", 0.9409, 0.8251, 0.8647], ["O", 0.1788, 0.1643, 0.7992], ["O", 0.0094, 0.7833, 0.7414], ["Sc", 0.1543, 0.3909, 0.59], ["O", 0.0872, 0.1036, 0.6968], ["O", 0.0542, 0.5158, 0.5063], ["O", 0.9318, 0.9245, 0.6684], ["Sc", 0.0418, 0.1742, 0.5575], ["O", 0.7013, 0.7515, 0.642], ["O", 0.8664, 0.5234, 0.7716], ["O", 0.0391, 0.7157, 0.6553], ["Sc", 0.0948, 0.4131, 0.7099], ["O", 0.6277, 0.0903, 0.9743], ["O", 0.1471, 0.8668, 0.6889], ["O", 0.7218, 0.6322, 0.9031], ["O", 0.5677, 0.8275, 0.9453], ["O", 0.0359, 0.5479, 0.9112], ["Sc", 0.1584, 0.6316, 0.9317], ["O", 0.3638, 0.5051, 0.6782], ["O", 0.6606, 0.9545, 0.5461], ["O", 0.8865, 0.6878, 0.9547], ["Sc", 0.6343, 0.2571, 0.7084], ["Sc", 0.0941, 0.1355, 0.9123], ["O", 0.9542, 0.3, 0.5794], ["O", 0.933, 0.0578, 0.5794], ["Sc", 0.3353, 0.8974, 0.753], ["Sc", 0.9177, 0.6435, 0.7399], ["O", 0.5082, 0.2274, 0.6567], ["O", 0.6131, 0.7019, 0.8404], ["O", 0.3887, 0.6388, 0.8257], ["Sc", 0.8779, 0.6963, 0.5587], ["O", 0.4874, 0.363, 0.5906], ["O", 0.7761, 0.9203, 0.9547], ["Sc", 0.5713, 0.9732, 0.7559], ["Sc", 0.4928, 0.0074, 0.5644], ["O", 0.8613, 0.9483, 0.5099], ["Sc", 0.4045, 0.2157, 0.6079], ["Sc", 0.8626, 0.5586, 0.9159], ["O", 0.5519, 0.1544, 0.5752], ["Sc", 0.5936, 0.551, 0.8701], ["O", 0.0294, 0.2986, 0.6657]]}, "definitions": "The barrier for holes is the channel's valence edge less the insulator's, and that for electrons is the insulator's conduction edge less the channel's. By our own rule, the glass's valence edge passes over one filled level for every 20 anions, which in oxides usually puts it 0.2 to 0.7 eV under the highest, and with nitrogen can put it further. Its conduction edge passes over up to as many empty levels that are spread over fewer than ten atoms.", "notes_on_the_results": {"caveats": ["The channel has next to no gap in this calculation, and any that the real one has would lower the barrier for electrons."]}, "run_times": ["r²SCAN and HSE06 on the channel's crystal in our DFT code (8 atoms): 296 s on 16 vCPUs (Intel Xeon).", "melt, quench and vibrations of the glass with PET-MAD, 6 runs (105 atoms): 959 to 2,937 s each on 4 vCPUs (AMD EPYC, Intel Xeon).", "r²SCAN relaxation of the glass in our DFT code, 6 runs (105 atoms): 75 to 466 s each on 16 vCPUs (AMD EPYC, Intel Xeon).", "levels of the glass in our DFT code, once with HSE06 and twice with dielectric-dependent PBE0, 6 runs (105 atoms): 253 to 497 s each on 16 vCPUs (AMD EPYC).", "melt and quench of the insulator on the channel with PET-MAD, 10 runs (275 atoms): 616 to 1,248 s each on 16 vCPUs (AMD EPYC, Intel Xeon).", "r²SCAN relaxation of the stack in our DFT code, 10 runs (275 atoms): 329 to 1,040 s each on 16 vCPUs (AMD EPYC, Intel Xeon)."]}